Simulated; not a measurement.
{"formula": "C16H14CdN6", "space_group": "P2_1/c", "property": "refractive index and optical absorption", "method": {"name": "r²SCAN+rVV10 by independent particles, moved to HSE06's gap, without excitons, local fields, phonons or spin–orbit coupling", "program": "dft", "known_error": "In our tests on 54 crystals with direct gaps over 1.2 eV, it missed the refractive index measured below the gap by 3% on average, while Abbe numbers were about a quarter too high, and absorption near the edge was often only half the measured."}, "notes": ["Local fields, which are strong in a molecule or a molecular ion, would lower the index most along its bonds, and can halve the birefringence.", "The onsets share the error of HSE06's gap. In our tests on 150 semiconductors to which it gave 1 to 4 eV, HSE06 missed the measured gap by 0.3 eV on average, and was up to about 1 eV too narrow in ionic ones.", "Coordinates of k are in the reciprocal axes of the conventional cell.", "The remaining notes are on the crystal's structure and ground state.", "The gap in r²SCAN+rVV10 is typically 20 to 30% too narrow, by our tests."], "values": {"refractive_index_at_long_wavelengths": 1.81, "electronic_permittivity": 3.29, "refractive_index_at_589_nm": 1.87, "refractive_index_at_589_nm_by_polarisation": {"at 22° from c": 1.78, "along b": 1.89, "at 21° from a": 1.93}, "birefringence_at_long_wavelengths": 0.125, "birefringence_at_589_nm": 0.151, "abbe_number": 17, "onset_of_direct_absorption_at_1_per_μm_eV": 2.92, "onset_above_band_gap_eV": 0.02, "onset_of_direct_absorption_at_10_per_μm_eV": 4.63, "direct_absorption_at_589_nm_per_μm": 0, "efficiency_of_an_ideal_solar_cell_0.5_μm_thick_by_direct_absorption_percent": 3.8}, "structure": {"cell": {"a": 9.044, "b": 7.949, "c": 10.109, "beta": 91.12}, "sites": [["Cd", "2a", 0, 0, 0], ["C", "4e", 0.0493, 0.1902, 0.7107], ["C", "4e", 0.2104, 0.6651, 0.0881], ["C", "4e", 0.2212, 0.2389, 0.3491], ["C", "4e", 0.2221, 0.1284, 0.2441], ["C", "4e", 0.3204, 0.5439, 0.0864], ["C", "4e", 0.3284, 0.6747, 0.435], ["C", "4e", 0.4409, 0.564, 0.0034], ["C", "4e", 0.4429, 0.7104, 0.9263], ["N", "4e", 0.111, 0.1455, 0.8274], ["N", "4e", 0.1119, 0.1743, 0.1561], ["N", "4e", 0.2129, 0.6956, 0.5141], ["H", "4e", 0.0426, 0.623, 0.8343], ["H", "4e", 0.1158, 0.6494, 0.1512], ["H", "4e", 0.2887, 0.2426, 0.4381], ["H", "4e", 0.2911, 0.0199, 0.227], ["H", "4e", 0.3084, 0.0656, 0.6488], ["H", "4e", 0.3274, 0.561, 0.3756], ["H", "4e", 0.4682, 0.2369, 0.641]], "relaxed_in": "r²SCAN+rVV10", "starting_structure": "a measured one from the Crystallography Open Database"}, "ground_state": {"method": "r²SCAN+rVV10", "program": "dft", "energy_above_hull_meV_per_atom": 181, "magnetic_order": "none"}, "notes_on_the_results": {"notes": ["Every transition is moved up by 0.78 eV, which makes the least direct gap 2.90 eV, as in HSE06. That is also its band gap.", "The transition across r²SCAN+rVV10's least direct gap, at a point near k = (0.47, 0.2, 0), is weak: its Kane energy 2|p|²/m is 0.04 eV, as a mean over polarisations. The first transition at that point whose mean Kane energy is 1 eV or more lies 1.74 eV higher.", "Some polarisation reaches 1 per μm at 2.90 eV, and at 3.03 eV all of them do, a spread of 0.13 eV. The first polarisation lies at 27° from c and the last along b, 90° apart.", "Up to 10 eV, the mean ε₂, smoothed by 0.1 eV, has 5 peaks, of which the lowest in energy and the most prominent are 0.33 at 3.1 eV, 6.0 at 4.8 eV, 5.1 at 6.5 eV and 3.2 at 7.6 eV.", "Sunlight (AM1.5G) offers 2.4 mA/cm² above the band gap of 2.90 eV, of which a film 500 nm thick on a mirror, with no reflection at its front, absorbs 1.6. With only the radiative loss of a perfect absorber with that gap, a film's efficiency would be 3.8%."]}, "run_times": {"this_property": ["HSE06 single point with band energies (74 atoms, 18 k-points, bands at 8 k-points): 43 s on 32 vCPUs (AMD EPYC).", "r²SCAN+rVV10 single point with independent-particle optics (74 atoms, 24 k-points, 12-point k-mesh for the optics, 305 bands, k·p interpolation between the k-points): 50 s on 16 vCPUs (AMD EPYC).", "r²SCAN+rVV10 single point with independent-particle optics (74 atoms, 24 k-points, 1 k-point for the optics, 96 empty bands): 37 s on 16 vCPUs (AMD EPYC).", "Together these used 46 vCPU-minutes."]}}